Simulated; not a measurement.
{"formula": "Sr2H2S", "space_group": "P-3m1", "property": "refractive index and optical absorption", "method": {"name": "r²SCAN by independent particles, moved to HSE06's gap, without excitons, local fields, phonons or spin–orbit coupling", "program": "dft", "known_error": "In our tests on 54 crystals with direct gaps over 1.2 eV, it missed the refractive index measured below the gap by 3% on average, while Abbe numbers were about a quarter too high, and absorption near the edge was often only half the measured."}, "notes": ["The onsets share the error of HSE06's gap. In our tests on 150 semiconductors to which it gave 1 to 4 eV, HSE06 missed the measured gap by 0.3 eV on average, and was up to about 1 eV too narrow in ionic ones.", "The remaining notes are on the crystal's structure and ground state.", "The gap in r²SCAN is typically 20 to 30% too narrow, by our tests."], "structure": {"cell": {"a": 4.214, "c": 6.885}, "sites": [["Sr", "2d", "1/3", "2/3", 0.2537], ["H", "2d", "1/3", "2/3", 0.6193], ["S", "1a", 0, 0, 0]], "relaxed_in": "r²SCAN", "starting_structure": "a calculated one, made by putting other elements into a structure from the Materials Project or the Crystallography Open Database and relaxing it with the learned potential PET-OMat"}, "values": {"refractive_index_at_long_wavelengths": 1.93, "electronic_permittivity": 3.71, "refractive_index_at_589_nm": 1.99, "refractive_index_at_589_nm_by_polarisation": {"across c": 1.98, "along c": 2.01}, "birefringence_at_long_wavelengths": 0.02, "birefringence_at_589_nm": 0.025, "abbe_number": 19, "onset_of_direct_absorption_at_1_per_μm_eV": 4.1, "onset_above_band_gap_eV": 1.25, "onset_of_direct_absorption_at_10_per_μm_eV": 4.24, "direct_absorption_at_589_nm_per_μm": 0, "efficiency_of_an_ideal_solar_cell_0.5_μm_thick_by_direct_absorption_percent": 0.0}, "ground_state": {"method": "r²SCAN", "program": "dft", "energy_above_hull_meV_per_atom": 24, "magnetic_order": "none"}, "notes_on_the_results": {"notes": ["Every transition is moved up by 0.66 eV, which makes the least direct gap 4.09 eV, as in HSE06. The band gap in HSE06 is 2.85 eV, and without phonons nothing is absorbed between the two.", "The transition across r²SCAN's least direct gap, at M, is allowed: its Kane energy 2|p|²/m is 2.25 eV, as a mean over polarisations (1.8 across c and 3.2 along c). That is summed over the 2 transitions within about 0.03 eV of the lowest.", "The polarisations' onsets lie close together: their spread, from where one reaches 1 per μm to where all do, is 0.01 eV.", "Up to 11 eV, the mean ε₂, smoothed by 0.1 eV, has peaks of 3.3 at 5.0 eV, 5.5 at 7.8 eV and 4.1 at 9.1 eV.", "Sunlight (AM1.5G) offers 2.8 mA/cm² above the band gap of 2.85 eV, of which a film 500 nm thick on a mirror, with no reflection at its front, absorbs 0.0 by direct transitions. With only the radiative loss of a perfect absorber with that gap, a film's efficiency would be 0.0%. With so indirect a gap a real film also absorbs with a phonon's help, as silicon does, and could be far more efficient."]}, "run_times": {"this_property": ["HSE06 single point (5 atoms, 144 k-points): 11 s on 16 vCPUs (Intel Xeon).", "r²SCAN single point with independent-particle optics (5 atoms, 196 k-points, 45 bands, k·p interpolation between the k-points): 21 s on 4 vCPUs (Intel Xeon).", "r²SCAN single point with independent-particle optics (5 atoms, 196 k-points, 1 k-point for the optics, 21 empty bands): 7 s on 4 vCPUs (Intel Xeon).", "Together these used 4.8 vCPU-minutes."]}}